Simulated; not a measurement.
{"formula": "Sc4PdAg2Ga", "space_group": "R-3m", "property": "plasma frequency and Fermi velocity", "method": {"name": "r²SCAN", "program": "The DFT code and BoltzTraP2 26.3.1", "known_error": "In our tests on 28 metals, its plasma frequencies missed the measured ones by 13% in the median and were mostly too high, most of all in the magnets Fe and FeSn, at 1.7 and 2.6 times the measured."}, "notes": ["BoltzTraP2 interpolated the bands from 1030 irreducible k-points. The sums over the Fermi surface are at 300 K, without spin–orbit coupling. The plasma frequency is Drude's, unscreened. All electrons are taken to have one mean free path λ, which isn't calculated. Correlations that make electrons heavier are left out."], "structure": {"cell": {"a": 4.763, "c": 23.342}, "sites": [["Sc", "6c", 0, 0, 0.1231], ["Sc", "6c", 0, 0, 0.3733], ["Pd", "3a", 0, 0, 0], ["Ag", "6c", 0, 0, 0.2479], ["Ga", "3b", 0, 0, 0.5]], "relaxed_in": "r²SCAN", "starting_structure": "a calculated one from the Alexandria database"}, "values": {"plasma_frequency_eV": 4.44, "rms_fermi_velocity_1e5_m_per_s": 4.47, "resistivity_times_mean_free_path_1e-16_ohm_m2": 11.6, "lowest_plasma_frequency_eV": 4.1, "highest_plasma_frequency_eV": 4.6, "resistivity_times_mean_free_path_along_best_axis_1e-16_ohm_m2": 10.9, "resistivity_times_mean_free_path_along_worst_axis_1e-16_ohm_m2": 13.4}, "ground_state": {"method": "r²SCAN", "program": "dft", "energy_above_hull_meV_per_atom": 14, "magnetic_order": "none"}, "notes_on_the_results": {"notes": ["The plasma frequency is 4.60 eV in the ab plane and 4.10 along c, with a root mean square of 4.44. On their own k-mesh, these sums have 0.72 states per eV and atom at the Fermi level.", "The resistivity times λ is 10.9 × 10⁻¹⁶ Ω m² in the ab plane and 13.4 along c, with a harmonic mean of 11.6."]}, "run_times": {"this_property": ["r²SCAN single point with band energies, 2 runs (8 atoms, 256 k-points): 13 s (bands at 58 k-points) and 18 s (bands at 144 k-points) on 4 vCPUs (AMD EPYC).", "r²SCAN single point with band energies, 5 runs (8 atoms, 256 k-points): from 9 s (bands at 396 k-points) to 17 s (bands at 1,030 k-points) on 16 vCPUs (AMD EPYC), summing to 59 s.", "BoltzTraP2, band interpolation and Boltzmann transport, 4 runs (8 atoms): from 4 s (5 bands, 58 irreducible k-points) to 11 s (6 bands, 1,030 irreducible k-points) on 4 vCPUs (AMD EPYC), summing to 24 s.", "Together these used 19 vCPU-minutes."]}}